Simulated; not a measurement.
{"formula": "Ca2IrPt3Sn4", "space_group": "P-4m2", "property": "plasma frequency and Fermi velocity", "method": {"name": "r²SCAN", "program": "The DFT code and BoltzTraP2 26.3.1", "known_error": "In our tests on 28 metals, its plasma frequencies missed the measured ones by 13% in the median and were mostly too high, most of all in the magnets Fe and FeSn, at 1.7 and 2.6 times the measured."}, "notes": ["BoltzTraP2 interpolated the bands from 594 irreducible k-points. The sums over the Fermi surface are at 300 K, without spin–orbit coupling. The plasma frequency is Drude's, unscreened. All electrons are taken to have one mean free path λ, which isn't calculated. Correlations that make electrons heavier are left out."], "values": {"plasma_frequency_eV": 4.34, "rms_fermi_velocity_1e5_m_per_s": 6.71, "resistivity_times_mean_free_path_1e-16_ohm_m2": 18.1, "lowest_plasma_frequency_eV": 3.14, "highest_plasma_frequency_eV": 4.83, "resistivity_times_mean_free_path_along_best_axis_1e-16_ohm_m2": 14.3, "resistivity_times_mean_free_path_along_worst_axis_1e-16_ohm_m2": 38.6}, "structure": {"cell": {"a": 4.378, "c": 11.346}, "sites": [["Ca", "2g", 0, 0.5, 0.2462], ["Ir", "1a", 0, 0, 0], ["Pt", "1b", 0.5, 0.5, 0], ["Pt", "2g", 0, 0.5, 0.6381], ["Sn", "1c", 0.5, 0.5, 0.5], ["Sn", "1d", 0, 0, 0.5], ["Sn", "2g", 0, 0.5, 0.8677]], "relaxed_in": "r²SCAN", "starting_structure": "a calculated one from the Alexandria database"}, "ground_state": {"method": "r²SCAN", "program": "dft", "energy_above_hull_meV_per_atom": 59, "magnetic_order": "none"}, "notes_on_the_results": {"notes": ["The plasma frequency is 4.83 eV in the ab plane and 3.14 along c, with a root mean square of 4.34. On their own k-mesh, these sums have 0.35 states per eV and atom at the Fermi level.", "The resistivity times λ is 14.3 × 10⁻¹⁶ Ω m² in the ab plane and 38.6 along c, with a harmonic mean of 18.1."]}, "run_times": {"this_property": ["r²SCAN single point with band energies (10 atoms, 196 k-points, bands at 45 k-points): 50 s on 4 vCPUs (Intel Xeon).", "r²SCAN single point with band energies, 6 runs (10 atoms, 196 k-points): from 10 s (bands at 243 k-points) to 87 s (bands at 594 k-points) on 16 vCPUs, summing to 3.7 min.", "BoltzTraP2, band interpolation and Boltzmann transport, 4 runs (10 atoms, 8 bands): from 6 s (45 irreducible k-points) to 12 s (594 irreducible k-points) on 4 vCPUs (AMD EPYC), summing to 34 s.", "Together these used 65 vCPU-minutes."]}}